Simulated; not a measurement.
{"formula": "BaIrSbO6", "space_group": "P312", "property": "piezoelectric response", "method": {"name": "r²SCAN, from the Berry phases and stresses of strained cells, the Born charges and the vibrations at Γ, at 0 K, with those charges from Berry phases, and with the electronic permittivity in HSE06, in its magnetic order", "program": "dft", "known_error": "In our tests of r²SCAN on three crystals like wurtzite, d₃₃ was 2 to 20% from the measured one, and a soft crystal's coefficients, or those whose electrons' and atoms' parts largely cancel, can be much further off; none of those tests was on a magnet."}, "notes": ["Perturbation theory here doesn't take r²SCAN with spin, so the electronic permittivity, on which k² and g rest in part, is HSE06's. In our tests HSE06's electronic permittivity was 5% below the measured one in MnO, and 7 to 25% below PBEsol+U's in four oxides.", "The coefficients are the independent ones of one domain, in Voigt's notation, with x along a and y in the plane of a and b. e is for a held strain, and d for a free crystal. Both change sign in the inverted crystal.", "The remaining notes are on the crystal's structure and ground state.", "The ground state's two gaps alone don't show whether spin–orbit coupling has inverted the bands.", "With spin–orbit coupling a gap in r²SCAN is usually too narrow, unless the bands are inverted, so it needn't be nearer the real one than the gap without.", "The magnetic orders were compared without spin–orbit coupling, which is strong on Ir, and can change which is lowest.", "r²SCAN can choose the wrong magnetic order, or give one to a crystal that really has none."], "caution": "Some of these results are doubtful; see the notes after them.", "structure": {"cell": {"a": 5.304, "c": 5.761}, "sites": [["Ba", "1a", 0, 0, 0], ["Ir", "1d", "1/3", "2/3", 0.5], ["Sb", "1f", "2/3", "1/3", 0.5], ["O", "6l", 0.0047, 0.3886, 0.3073]], "relaxed_in": "r²SCAN", "starting_structure": "a calculated one from the Alexandria database"}, "values": {"largest_longitudinal_e_C_per_m2": 0.15, "largest_longitudinal_d_pC_per_N": 2.1, "largest_shear_d_pC_per_N": 4.7, "size_of_hydrostatic_d_pC_per_N": 0.0, "largest_longitudinal_g_mV_m_per_N": 18.8, "largest_thickness_coupling_k2_percent": 0.1, "largest_shear_thickness_coupling_k2_percent": 0.6, "largest_clamped_film_e31f_C_per_m2": 0.24, "largest_harvesting_figure_GPa": 0.53, "e_C_per_m2": {"e14": 0.03, "e22": -0.15}, "d_pC_per_N": {"d14": 2.8, "d22": -2.1}, "elastic_constants_GPa": {"C11": 202, "C12": 110, "C13": 53.9, "C33": 103, "C44": 32.7, "C15": 15.1}}, "ground_state": {"method": "r²SCAN", "program": "dft", "energy_above_hull_meV_per_atom": 39, "magnetic_order": "antiferromagnetic"}, "notes_on_the_results": {"notes": ["The longitudinal e is largest in size along the lattice's [1 −1 0], at −0.15 C/m². Of that, +0.07 comes from the electrons with the atoms held, and −0.22 from the atoms' shifts, to which the vibration at 435 cm⁻¹ (94% O, by kinetic energy) gives −0.33.", "A plate's most nearly longitudinal thickness vibration has a coupling k² of up to 0.1%, with the plate's normal along the lattice's [1 −1 0]. Along it, the static permittivity with the cell held is 12.6, and the stiffness against stretching is 202 GPa. A shear thickness vibration's k² is up to 0.6%, with the normal along (x, y, z) = (0.93, 0.00, 0.37). Its motion is along (x, y, z) = (0.00, 1.00, 0.00), with an e of 0.14 C/m² in size and a stiffness at zero field of 33.9 GPa. The static permittivity along that normal is 12.0.", "In a film that its substrate holds in the plane, the transverse coefficient e₃₁,f, which is the charge on its faces for a stretch in the plane, is up to 0.24 C/m² in size, with the film's normal along the lattice's [1 −1 0]. With that normal, e₃₁,f is +0.24 C/m² for a stretch along (x, y, z) = (0.49, 0.85, 0.19), against +0.03 for one across that. Of the +0.24, −0.19 comes from the electrons with the atoms held, and +0.43 from the atoms' shifts, to which the vibration at 435 cm⁻¹ (94% O, by kinetic energy) gives +0.76. The harvesting figure e₃₁,f²/ε is up to 0.53 GPa, with the normal along the lattice's [1 −1 0], where the film's relative permittivity is 12.6.", "In size, the largest longitudinal d is 2.1 pC/N, along the lattice's [1 −1 0]. The largest voltage coefficient g of a plate with electrodes on its faces, which is d over the free crystal's permittivity, both along its normal, is 18.8 mV m/N, along the lattice's [1 −1 0]. The largest shear coefficient of any cut is 4.7 pC/N in size, with the field along (x, y, z) = (0.96, 0.00, 0.29), and the shear in a plane that contains the field. The crystal isn't polar, so an equal pressure on all sides gives no polarisation.", "Spin–orbit coupling more than halves the gap in r²SCAN, so these values, which leave it out, may be far off.", "For comparison, the crystal was relaxed again and calculated wholly in PBEsol, with a U of 2.5 eV on Ir. Its volume there is 1.1% smaller. Its gap on the k-mesh is then 0.65 eV. That gives a largest longitudinal e of 0.13 C/m² and d of 2.1 pC/N. That relaxation, and any run in PBEsol with phonons or Berry phases, count in this record's times, but not in its values.", "The remaining notes are on the crystal's structure and ground state.", "Without a U, the gap in r²SCAN of a compound with moments on an open d shell can be several times too narrow.", "By the formula's charges, its Ir has four 5d electrons, and in an octahedron spin–orbit coupling usually leaves such an ion with no moment (J = 0). So the real crystal may well have no moments on Ir, and no order of them. In our tests K₂OsBr₆ and Ba₂YIrO₆ kept their moments even with the coupling, though both are really non-magnetic (Warzanowski et al., doi:10.1103/PhysRevB.108.125120, 2023; and Hammerath et al., arXiv:1707.06027, 2017)."]}, "run_times": {"this_property": ["r²SCAN finite-difference Γ-point phonons with their ground state (18 atoms, 196 k-points, spin-polarised): 8.8 min on 16 vCPUs (Intel Xeon).", "r²SCAN single point with Berry-phase polarisation, 15 runs (18 atoms, spin-polarised): from 8 s to 90 s (both of those: 196 k-points) on 16 vCPUs, summing to 7.7 min.", "HSE06 single point (18 atoms, 32 k-points, spin-polarised): 27 s on 16 vCPUs (AMD EPYC).", "HSE06 DFPT permittivity and Born charges with their ground state (18 atoms, 32 k-points, further k-points of its own for the field's response, spin-polarised): 4.4 min on 32 vCPUs (Intel Xeon).", "PBEsol+U single point, 6 runs (18 atoms, spin-polarised): from 9 s (32 k-points, light settings) to 30 s (192 k-points) on 4 vCPUs (AMD EPYC), summing to 1.8 min.", "PBEsol+U search for the lowest filling of the orbitals, 2 runs (18 atoms, 12 k-points, spin-polarised, light settings): 6 to 7 s each on 4 vCPUs (AMD EPYC).", "PBEsol+U relaxation (18 atoms, 75 k-points, spin-polarised, 5 steps): 13 s on 16 vCPUs (AMD EPYC).", "PBEsol+U single point with band energies, 3 runs (18 atoms, 196 k-points, spin-polarised): from 13 s (bands at 36 k-points) to 26 s (bands at 71 k-points) on 16 vCPUs (AMD EPYC), summing to 53 s.", "PBEsol+U DFPT Γ-point phonons, permittivity and Born charges with their ground state (18 atoms, 196 k-points, further k-points of its own for the field's response, spin-polarised): 2.3 min on 16 vCPUs (AMD EPYC).", "PBEsol+U single point with Berry-phase polarisation, 5 runs (18 atoms, 324 k-points, spin-polarised): 16 to 28 s each on 16 vCPUs, summing to 1.7 min.", "Together these used 8.3 vCPU-hours."]}}